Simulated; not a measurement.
{"formula": "Cs2KCrF6", "space_group": "Fm-3m", "property": "Bader charges", "method": {"name": "r²SCAN+U (U = 1 eV on Cr), with Bader's analysis of the density", "program": "our DFT code", "known_error": "In our tests on over 100 crystals, our DFT code's and VASP's mean charges of an element differed by 0.01 e in the median, and by about 0.3 e at most, in perchlorates, where our DFT code's match a calculation with all the electrons."}, "notes": ["A Bader charge is not an oxidation state: in a salt it's usually smaller, and in an alloy it also counts how the atoms share the space.", "Our own script averages the atoms' charges, and gives any maximum of the density on a bond between two like atoms of a non-metal or metalloid to those atoms.", "The remaining notes are on the crystal's structure and ground state.", "In our tests on five chlorides and bromides, the gap in r²SCAN with a U was up to 1.5 eV too narrow. We have tested no fluoride, whose gap may be several eV too narrow.", "r²SCAN+U can choose the wrong magnetic order, or give one to a crystal that really has none."], "caution": "The crystal's structure or ground state is in some doubt; see the notes after the results.", "structure": {"cell": {"a": 8.994}, "sites": [["Cs", "8c", 0.25, 0.25, 0.25], ["K", "4a", 0, 0, 0], ["Cr", "4b", 0.5, 0.5, 0.5], ["F", "24e", 0.2861, 0, 0]], "relaxed_in": "r²SCAN+U (U = 1 eV on Cr)", "starting_structure": "a measured one from the Crystallography Open Database"}, "values": {"mean_charges_e": {"Cs": 0.92, "K": 0.89, "Cr": 2.05, "F": -0.8}, "mean_basin_volumes_Å3": {"Cs": 33.3, "K": 17.9, "Cr": 7.5, "F": 15.0}}, "ground_state": {"method": "r²SCAN+U", "program": "our DFT code", "energy_above_hull_meV_per_atom": 0, "magnetic_order": "ferromagnetic", "kind_of_order_is_decided_in_this_method": false}, "notes_on_the_results": {"notes": ["The remaining notes are on the crystal's structure and ground state.", "The magnetic order is undecided, since the lowest states are too close to rank with confidence."]}, "run_times": {"this_property": ["Our DFT code, r²SCAN+U single point with Bader charges (10 atoms, 6×6×6 k-mesh, spin-polarised): 16 s on 4 vCPUs (AMD EPYC)."]}}